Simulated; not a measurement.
{"formula": "Ti3GeO8", "space_group": "C222", "property": "lattice thermal conductivity", "of": {"temperature_K": 600}, "method": {"name": "the phonons' Boltzmann equation with three-phonon, four-phonon and isotope scattering, and wave-like tunnelling between branches, on forces from r²SCAN", "program": "The DFT code, phono3py 4.13 and FourPhonon 1.3, with our own scripts for the force constants", "known_error": "In our test of r²SCAN near 300 K on 7 crystals with such strongly damped phonons, it was typically a factor of 1.4 from the measured value, and mostly too low."}, "notes": ["The crystal is taken as perfectly ordered, and any mixing of its elements on one kind of site, as in a solid solution, would usually lower the conductivity, and greatly if their masses differ widely.", "The conductivity is a mean over directions, for the perfect lattice as it is at 0 K, whether or not that survives to this temperature.", "The force constants were fitted to the forces in 118 randomly displaced supercells, with Born charges found by perturbation theory with r²SCAN.", "The strongest bonds set the cubic forces' share, which says little of a loosely held atom.", "The carriers' medians are weighted by the heat that each mode carries, and that of the free path needn't be the product of the other two. These medians follow whichever modes still carry the heat, so more scattering can raise them.", "Branches are counted from the lowest at each wavevector.", "The phonons' mesh has 810 wavevectors, and a listed mode's share of the heat is that of all its equivalent wavevectors together. The modes nearest Γ also stand for the longer waves that the mesh misses, so their shares, and those of the lowest frequencies, depend on the mesh.", "Tunnelling between branches is in the conductivity, and is left out of the shares of the heat and of the medians.", "The grains' walls are taken to scatter every phonon. The values by axis within one grain have the bulk crystal's tunnelling.", "An element's sites are numbered in the order in which the structure lists them.", "Wavevectors q are in the reciprocal axes of the conventional cell. After ≡ comes the shortest equivalent one.", "The remaining notes are on the crystal's structure and ground state.", "The gap in r²SCAN is typically 20 to 30% too narrow, by our tests."], "caution": "Some of these results are doubtful; see the notes after them.", "structure": {"cell": {"a": 5.296, "b": 9.565, "c": 5.297}, "sites": [["Ti", "2a", 0, 0, 0], ["Ti", "4k", 0.25, 0.25, 0.7498], ["Ge", "2c", 0.5, 0, 0.5], ["O", "4g", 0, 0.2047, 0], ["O", "4h", 0, 0.301, 0.5], ["O", "8l", 0.2472, 0.4593, 0.7456]], "relaxed_in": "r²SCAN", "starting_structure": "a calculated one from the Alexandria database"}, "values": {"conductivity_W_per_m_K": 5.7, "conductivity_by_axis_W_per_m_K": {"a": 6.4, "b": 4.4, "c": 6.3}, "isotopically_pure_conductivity_W_per_m_K": 5.7, "conductivity_in_100_nm_grains_W_per_m_K": 4.6, "conductivity_by_axis_within_one_100_nm_grain_W_per_m_K": {"a": 5.4, "b": 3.1, "c": 5.3}, "frequency_below_which_heat_is_carried_in_100_nm_grains_cm-1": {"50%": 111, "90%": 295}, "percent_of_heat_by_the_lowest_three_branches_in_100_nm_grains": 67, "lattice_thermal_diffusivity_mm2_per_s": 1.7, "isochoric_heat_capacity_MJ_per_m3_K": 3.38, "heat_carriers": {"median_free_path_nm": 16, "median_speed_km_per_s": 3.8, "median_lifetime_ps": 3.2, "percent_of_heat_capacity_that_carries_half_the_heat": 0.84}, "frequency_below_which_heat_is_carried_cm-1": {"50%": 89, "90%": 262}, "percent_of_heat_by_frequency_cm-1": {"0 to 50": 22, "50 to 100": 34, "100 to 150": 19, "150 to 200": 7, "200 to 250": 5, "250 to 300": 5, "300 to 350": 3, "over 350": 5}, "percent_of_heat_by_branch": {"1": 34, "2": 21, "3": 19, "4": 2, "5": 4, "6": 2, "7 to 36": 18}, "modes_that_carry_the_most_heat": [{"branch": 3, "at": "q = (0, 1/5, 0)", "equivalent_wavevectors": 2, "frequency_cm-1": 52, "speed_km_per_s": 7.4, "lifetime_ps": 24, "percent_of_heat": 4.2}, {"branch": 1, "at": "q = (1/9, 1/5, 1/9)", "equivalent_wavevectors": 8, "frequency_cm-1": 47, "speed_km_per_s": 3.9, "lifetime_ps": 19, "percent_of_heat": 2.8}, {"branch": 1, "at": "q = (1/9, 0, 1/9)", "equivalent_wavevectors": 4, "frequency_cm-1": 37, "speed_km_per_s": 4.4, "lifetime_ps": 27, "percent_of_heat": 2.7}, {"branch": 2, "at": "q = (0, 1/5, 0)", "equivalent_wavevectors": 2, "frequency_cm-1": 27, "speed_km_per_s": 3.6, "lifetime_ps": 62, "percent_of_heat": 2.5}, {"branch": 1, "at": "q = (0, 0, 1/9)", "equivalent_wavevectors": 2, "frequency_cm-1": 25, "speed_km_per_s": 3.8, "lifetime_ps": 53, "percent_of_heat": 2.4}, {"branch": 2, "at": "q = (1/9, 0, 1/9)", "equivalent_wavevectors": 4, "frequency_cm-1": 39, "speed_km_per_s": 3.8, "lifetime_ps": 29, "percent_of_heat": 2.2}, {"branch": 1, "at": "q = (0, 1/5, 0)", "equivalent_wavevectors": 2, "frequency_cm-1": 24, "speed_km_per_s": 3.5, "lifetime_ps": 57, "percent_of_heat": 2.1}, {"branch": 3, "at": "q = (0, 1/5, 1/9)", "equivalent_wavevectors": 4, "frequency_cm-1": 78, "speed_km_per_s": 7.6, "lifetime_ps": 6.7, "percent_of_heat": 2.1}], "heat_capacity_weighted_anharmonic_linewidth_percent_of_frequency": 6.1, "cubic_forces_at_classical_thermal_displacements_percent_of_harmonic": 19, "four_phonon_percent_of_heat_carrying_phonons_scattering": 12, "tunnelling_percent_of_conductivity": 20}, "ground_state": {"method": "r²SCAN", "program": "dft", "energy_above_hull_meV_per_atom": 30, "magnetic_order": "none"}, "notes_on_the_results": {"notes": ["The conductivity would be 11% higher without four-phonon scattering, and unchanged in the relaxation-time approximation.", "Our own correction for the longest sound waves, which phono3py's mesh samples poorly, gives 11% of the conductivity.", "Tunnelling isn't calculated again for the mean values without four-phonon scattering, with one isotope of each element and in grains, but is held at 1.2 W/(m K).", "By the fitted force constants, the lowest optical mode at Γ is 126 cm⁻¹, with 93% of its kinetic energy on O (53% on O1 and 36% on O2); and the lowest mode of the waves that double the cell, at the zone-boundary point q = (1, 0, 0) ≡ (0, 1, 0), is 77 cm⁻¹, with 47% of its kinetic energy on Ti (29% on Ti2 and 18% on Ti1), 28% on O (15% on O3) and 24% on Ge.", "At 600 K its phonons are strongly damped. Heat then also shifts their frequencies, which is left out, and can change the value by a third or more.", "A separate calculation of its harmonic spectrum, by frozen waves, found no imaginary mode at its own wavevectors."]}, "run_times": {"this_property": ["Drawing of randomly displaced supercells: 2 s on 4 vCPUs (AMD EPYC).", "r²SCAN single point, 46 runs: from 7 s (60 atoms, 2×2×2 k-mesh) to 20 s (60 atoms, 16 k-points) on 16 vCPUs (AMD EPYC), summing to 8.8 min.", "r²SCAN single point, 76 runs: from 10 s (36 atoms, 2×2×2 k-mesh) to 37 s (60 atoms, 6 k-points) on 4 vCPUs (AMD EPYC), summing to 28 min.", "r²SCAN DFPT permittivity and Born charges with their ground state (12 atoms, 5×5×5 k-mesh, further k-points of its own for the field's response): 22 s on 4 vCPUs (Intel Xeon 6975P-C).", "phono3py and FourPhonon, phonon Boltzmann transport with three-phonon scattering and randomly sampled four-phonon processes, after a fit of force constants to given forces (12 atoms, 810 three-phonon q-points): 4.9 min on 16 vCPUs (Intel Xeon).", "Together these used 5.5 vCPU-hours."]}}